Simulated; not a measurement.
{"formula": "MgRu2O6", "space_group": "P321", "property": "electronic permittivity and Born charges", "method": {"name": "HSE06 perturbation theory, with the ions held, on the structure from r²SCAN, in its magnetic order", "program": "dft", "known_error": "In our tests of HSE06 on 15 magnetic insulators, beside four in which it gave no value or didn't finish, the electronic permittivity was typically 6% from the measured one, and no crystal's mean error was much over 10%, except in two compounds of Eu, whose values were 20 and 51% too high, but no tested crystal had a moment on a 4d or 5d metal."}, "notes": ["HSE06, or a U, can also open a gap in a crystal that is really a metal, and an insulator's response then doesn't apply to it.", "The indices and the reflectance, at normal incidence, hold well below the gap and above the vibrations, and the polarisability is by Clausius and Mossotti's relation. A single permittivity is a mean over directions, and the single index and the reflectance follow from the mean electronic permittivity. The principal indices are listed lowest first, and the birefringence is their spread.", "Tensors have x along a and y in the plane of a and b, and a Born tensor is that of the atom at its site's listed position, with a row for each direction of the field. An element's sites are numbered in the structure's order.", "The structure's stability wasn't tested in HSE06.", "The remaining notes are on the crystal's structure and ground state.", "Without a U, r²SCAN can turn an insulating oxide or halide with moments into a metal.", "r²SCAN can give a metal moments that are too large, or that the real one lacks, and can choose the wrong order."], "caution": "Some of these results are doubtful; see the notes after them.", "values": {"electronic_permittivity": 12.3, "refractive_index": 3.51, "principal_refractive_indices": [3.377, 3.377, 3.759], "birefringence": 0.382, "reflectance_below_the_gap": 0.31, "electronic_polarisability_Å3_per_formula_unit": 17.2, "electronic_permittivity_tensor": [[11.4, 0, 0], [0, 11.4, 0], [0, 0, 14.1]], "born_charges_e": [{"site": "Mg1", "mean": 2.42, "tensor": [[2.58, 0, 0], [0, 2.58, 0], [0, 0, 2.1]]}, {"site": "Mg2", "mean": 2.39, "tensor": [[2.6, -0.29, 0], [0.29, 2.6, 0], [0, 0, 1.97]]}, {"site": "Ru1", "mean": 9.11, "tensor": [[8.29, 0, 0], [0, 8.38, -0.05], [0, 0.19, 10.64]]}, {"site": "Ru2", "mean": 9.1, "tensor": [[8.25, 0, 0], [0, 8.52, -0.27], [0, 0.06, 10.52]]}, {"site": "O1", "mean": -3.43, "tensor": [[-2.36, 1.28, 0.79], [1.17, -4.08, -2.16], [1.29, -3.05, -3.83]]}, {"site": "O2", "mean": -3.43, "tensor": [[-4.72, 0.14, -2.25], [-0.18, -1.67, -0.36], [-3.35, -0.1, -3.9]]}, {"site": "O3", "mean": -3.44, "tensor": [[-4.78, 0.21, 2.31], [0.08, -1.7, 0.07], [3.32, -0.11, -3.85]]}]}, "structure": {"cell": {"a": 8.559, "c": 4.312}, "sites": [["Mg", "1a", 0, 0, 0], ["Mg", "2d", "1/3", "2/3", 0.4974], ["Ru", "3e", 0.3438, 0, 0], ["Ru", "3f", 0.6775, 0, 0.5], ["O", "6g", 0.1029, 0.5583, 0.2504], ["O", "6g", 0.1107, 0.2307, 0.2436], ["O", "6g", 0.2157, 0.4357, 0.7435]], "relaxed_in": "r²SCAN", "starting_structure": "a calculated one from the Alexandria database"}, "ground_state": {"method": "r²SCAN", "program": "dft", "energy_above_hull_meV_per_atom": 52, "magnetic_order": "ferrimagnetic"}, "notes_on_the_results": {"notes": ["The crystal has no gap in r²SCAN, and a separate run found one of 1.04 eV in HSE06.", "Where the gap without exact exchange is narrow or closed, as it is here, HSE06's electronic permittivity can be far off.", "The remaining notes are on the crystal's structure and ground state.", "The crystal lies 52 meV per atom above another structure of this formula, one from OQMD in space group P4_2/mnm.", "Its opposed Ru moments are equal, as in an antiferromagnet, and it counts as ferrimagnetic only because no symmetry relates their sites.", "The ground state leaves out spin–orbit coupling, which is strong on Ru, and can change or remove the moments, and with them the order and any gap."]}, "run_times": {"this_property": ["HSE06 single point (27 atoms, 36 k-points, spin-polarised): 97 s on 16 vCPUs (AMD EPYC).", "HSE06 DFPT permittivity and Born charges with their ground state (27 atoms, 36 k-points, further k-points of its own for the field's response, spin-polarised): 12 min on 32 vCPUs (Intel Xeon).", "Together these used 6.6 vCPU-hours."]}}